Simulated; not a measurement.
{"formula": "Zn2GaV3O11", "space_group": "P-1", "property": "relaxed structure and formation energy", "method": {"name": "r²SCAN", "program": "dft", "known_error": "On oxides and halides in our tests, it missed measured formation enthalpies by 0.07 eV per atom and volumes by 1% on average. Its competing phases and elements may have used any of our builds. Put on one zero, their energies agreed within 0.13 meV per atom in nine of ten, but about one magnetic run in fifty ended in another state."}, "notes": ["A learned potential took the relaxation's first steps, and DFT finished it. No distortion of lower symmetry was looked for, except any that an order of spins or orbitals brings, so the crystal may be unstable against one.", "The hull is built from a list of measured and predicted phases of these elements, in the same method. Most of those were relaxed by a learned potential and then loosely by DFT, which in a few left the potential's cell as it was.", "In our tests the cohesive energies of 22 transition metals missed by 0.4 eV per atom on average, and a compound carries its elements' errors in proportion.", "A label such as Zn1 counts that element's sites, in the structure's order.", "The formation energy is relative to hcp Zn, α-Ga, bcc V and O₂ molecules.", "Our list of phases has no other structure of this formula, so none was compared.", "The relaxed crystal is itself among the listed phases, one from the Materials Project.", "In our tests on thirteen oxides of pentavalent V, the gap in r²SCAN was from 13% narrower than the measured one to 30% wider, and more often wider."], "values": {"formation_energy_eV_per_atom": -2.272, "energy_above_hull_meV_per_atom": 2, "cohesive_energy_eV_per_atom": 5.28, "band_gap_eV": 2.88, "gap_is_direct": false, "least_direct_gap_eV": 2.95, "density_g_per_cm3": 4.31, "volume_Å3_per_atom": 11.99, "magnetic_order": "none", "dimensions_of_bonding": 3, "is_polar": false, "nearest_neighbours_Å": {"V–O": 1.63, "Ga–O": 1.87, "Zn–O": 1.96}, "neighbours": {"Zn1": "5 O (1 at 2.01, 3 at 2.04 and 1 at 2.12 Å) [ZnO₅ trigonal bipyramid]", "Zn2": "6 O (5 at 1.96 to 2.09 and 1 at 2.70 Å)", "Ga": "6 O at 1.87 to 2.03 Å [GaO₆ octahedron, angles 79 to 104°]", "V1 and V3": "4 O at 1.64 to 1.79 Å [VO₄ tetrahedron, angles 104 to 119°]", "V2": "5 O at 1.63 to 1.96 Å", "O1": "1 V at 1.66 Å and 1 Ga at 1.87 Å (V–O–Ga 160°)", "O2 and O3": "1 V at 1.71 to 1.75 Å and 2 Zn at 2.01 to 2.12 Å", "O4 and O7": "1 V at 1.63 to 1.64 Å and 1 Zn at 2.01 to 2.04 Å (V–O–Zn 156 to 157°)", "O5, O6 and O11": "1 V at 1.74 to 1.79 Å, 1 Ga at 1.97 to 2.03 Å and 1 Zn at 2.03 to 2.07 Å", "O8": "2 V at 1.66 and 1.96 Å (145° apart) and 1 Zn at 2.70 Å", "O9": "1 V at 1.77 Å and 2 Ga at 1.96 and 2.01 Å", "O10": "2 V at 1.84 and 1.92 Å and 1 Zn at 1.96 Å"}, "shortest_distances_of_other_pairs_Å": {"V–V": 2.94, "Ga–Ga": 3.05, "Zn–Zn": 3.11, "Zn–Ga": 3.14, "Ga–V": 3.21, "Zn–V": 3.3}, "lowest_mixture_of_other_formulas": [{"formula": "Zn2V2O7", "space_group": "C2/c", "share_of_atoms": 0.647, "formation_energy_eV_per_atom": -2.244, "structure_is_from": "the Materials Project"}, {"formula": "GaVO4", "space_group": "Cmcm", "share_of_atoms": 0.353, "formation_energy_eV_per_atom": -2.331, "structure_is_by_analogy": true}], "energy_above_that_mixture_meV_per_atom": 2}, "structure": {"cell": {"a": 6.455, "b": 6.799, "c": 9.845, "alpha": 97.83, "beta": 101.73, "gamma": 101.36}, "sites": [["Zn", "2i", 0.1779, 0.3785, 0.3367], ["Zn", "2i", 0.2147, 0.9953, 0.7221], ["Ga", "2i", 0.3108, 0.3241, 0.9974], ["V", "2i", 0.2447, 0.8223, 0.0252], ["V", "2i", 0.3017, 0.9256, 0.3861], ["V", "2i", 0.3248, 0.5148, 0.7125], ["O", "2i", 0.0182, 0.288, 0.0039], ["O", "2i", 0.1103, 0.0661, 0.3525], ["O", "2i", 0.1527, 0.6823, 0.7245], ["O", "2i", 0.1875, 0.6837, 0.3589], ["O", "2i", 0.255, 0.3001, 0.7864], ["O", "2i", 0.284, 0.0297, 0.9401], ["O", "2i", 0.3057, 0.432, 0.5453], ["O", "2i", 0.3469, 0.922, 0.1951], ["O", "2i", 0.3759, 0.6227, 0.9884], ["O", "2i", 0.3868, 0.9918, 0.5794], ["O", "2i", 0.3931, 0.3709, 0.2111]], "relaxed_in": "r²SCAN", "before_relaxation": {"source": "a calculated one from the Materials Project", "space_group": "P-1", "cell": {"a": 6.569, "b": 6.932, "c": 10.019, "alpha": 97.76, "beta": 102.02, "gamma": 101.32}, "sites": [["Zn", "2i", 0.1745, 0.3764, 0.3354], ["Zn", "2i", 0.2169, 0.9959, 0.7211], ["Ga", "2i", 0.3102, 0.3246, 0.9957], ["V", "2i", 0.2452, 0.8231, 0.0245], ["V", "2i", 0.3026, 0.9256, 0.3838], ["V", "2i", 0.3269, 0.514, 0.7105], ["O", "2i", 0.0186, 0.2864, 0.003], ["O", "2i", 0.1073, 0.0644, 0.3494], ["O", "2i", 0.1548, 0.6822, 0.7214], ["O", "2i", 0.1905, 0.6826, 0.3572], ["O", "2i", 0.257, 0.3003, 0.7862], ["O", "2i", 0.2841, 0.0307, 0.9395], ["O", "2i", 0.3054, 0.4296, 0.5427], ["O", "2i", 0.351, 0.9247, 0.1951], ["O", "2i", 0.3761, 0.6229, 0.9868], ["O", "2i", 0.3864, 0.9941, 0.578], ["O", "2i", 0.391, 0.3722, 0.2112]]}}, "notes_on_the_results": {"notes": ["Through its 5 O, Zn1 shares an edge with 1 Zn, and corners with 1 Ga and 5 V. Through its 6 O, Zn2 shares edges with 1 Zn, 1 Ga and 1 V, and corners with 6 V. Through its 6 O, Ga shares edges with 1 Zn and 1 Ga, and corners with 1 Zn and 6 V. Through its 4 O, V1 shares corners with 2 Zn, 4 Ga and 1 V (V–O–V 145°). Through its 5 O, V2 shares edges with 1 Zn and 1 V, and corners with 4 Zn and 1 V (V–O–V 145°). Through its 4 O, V3 shares corners with 5 Zn and 2 Ga.", "No moments survive from a start with parallel spins.", "The band gap is indirect, from a point near k = (−0.43, 0.14, 0.56) to the zone-boundary point k = (0, 0, 0.5). The least direct gap lies at a point near k = (0.11, −0.05, 0.35). Here k is in the reciprocal axes of the conventional cell."]}, "run_times": {"relaxation_and_ground_state": ["The learned potential PET-OMat, first guess at the structure, which DFT may not use (34 atoms): 13 s on 4 vCPUs (AMD EPYC).", "r²SCAN single point (34 atoms, 24 k-points, spin-polarised): 45 s on 4 vCPUs (AMD EPYC).", "r²SCAN single point (34 atoms, 112 k-points): 15 s on 16 vCPUs (AMD EPYC).", "r²SCAN relaxation (34 atoms, 24 k-points, 9 steps): 18 s on 16 vCPUs (AMD EPYC).", "r²SCAN single point with band energies, 3 runs (34 atoms, 24 k-points): from 44 s (bands at 15 k-points) to 98 s (bands at 62 k-points) on 4 vCPUs (Intel Xeon), summing to 3.5 min.", "Together these used 27 vCPU-minutes."]}}